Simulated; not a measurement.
{"formula": "Y3PdPt", "space_group": "P-1", "property": "orbital make-up of the electronic states", "method": {"name": "r²SCAN, with Löwdin's projections of the states", "program": "our DFT code", "known_error": "In our tests on 61 crystals, our DFT code and VASP agreed within 0.05 eV on a centre and 1 point on a share nine times in ten, but another choice of orbitals often changes a share by 10 to 60% of itself, and typically moves a centre by 0.1 eV, or by 0.3 for an early metal's d and 0.7 for a metal's p."}, "notes": ["Our DFT code projects the states on free atoms' orbitals, made orthogonal by Löwdin's method, and our own script averages over energy, so counts and shares are approximate.", "A shell's centre is the mean energy of the middle 80% of its filled states, over all its element's atoms, and its marks are the means around their 10% and 90% points. Its count includes its share of the bonds, so a formally empty shell has one too.", "Energies are from the Fermi level, and states are counted down to −12 eV, or −17 for Y 4d. A shell may have gaps between its marks, so its centre is a mean and needn't be a level. Weight in a distant band can pull a mark far out, and the centre too.", "Densities of states are of both spins, and are converged to about 5%, except beside narrow peaks and in dips. Those at the Fermi level are averaged over about 0.1 eV, so beside a steep edge they take in its tail.", "The rest of the states lies in shells that aren't named, such as most elements' outer s, or in no orbital, as between the atoms. Most metals' empty p shells aren't projected on, so their neighbours' counts and shares take in part of that weight.", "The d shell of Y is wide enough to take in part of the neighbours' states, so its weight in the filled states and at the Fermi level can be too high.", "These states are calculated without spin–orbit coupling, which would split Pt 5d."], "structure": {"cell": {"a": 5.545, "b": 7.138, "c": 7.117, "alpha": 97.95, "beta": 112.66, "gamma": 90.64}, "sites": [["Y", "2i", 0.0541, 0.167, 0.3375], ["Y", "2i", 0.2755, 0.656, 0.3343], ["Y", "2i", 0.4002, 0.2532, 0.9951], ["Pd", "2i", 0.456, 0.9824, 0.6786], ["Pt", "2i", 0.239, 0.4848, 0.6776]], "relaxed_in": "r²SCAN", "starting_structure": "a calculated one from the Alexandria database"}, "values": {"filled_shells": {"Y 4d": {"electrons_per_atom": 1.9, "centre_eV": -2.06, "lower_mark_eV": -4.4, "upper_mark_eV": -0.2}, "Pd 4d": {"electrons_per_atom": 9.3, "centre_eV": -3.51, "lower_mark_eV": -4.3, "upper_mark_eV": -2.8}, "Pt 5d": {"electrons_per_atom": 9.0, "centre_eV": -3.75, "lower_mark_eV": -4.5, "upper_mark_eV": -2.8}}, "states_at_the_fermi_level_per_eV_per_atom": 0.85, "mean_states_per_eV_per_atom_in_ranges_from_the_fermi_level": {"−1.5 to 0 eV": 0.55, "−0.3 to 0 eV": 0.84, "0 to 0.3 eV": 0.84, "0 to 1.5 eV": 0.91}, "shares_at_the_fermi_level_percent": {"Y 4d": 73, "Pd 4d": 3, "Pt 5d": 3, "the rest": 21}, "states_at_the_fermi_level_per_eV_per_atom_of_its_element": {"Y 4d": 1.04, "Pd 4d": 0.14, "Pt 5d": 0.13}}, "ground_state": {"method": "r²SCAN", "program": "our DFT code", "energy_above_hull_meV_per_atom": 96, "magnetic_order": "none"}, "notes_on_the_results": {"notes": ["Within 1.5 eV of the Fermi level the density of states, per eV and atom and averaged over about 0.1 eV, is highest (1.50) at the upper end of that range. Within 1.5 eV of the Fermi level it is lowest (0.34) at −0.85 eV."]}, "run_times": {"this_property": ["Our DFT code, r²SCAN single point with density of states (10 atoms, 210 k-points, 1,300-point k-mesh for the density of states): 92 s on 16 vCPUs (Intel Xeon)."]}}